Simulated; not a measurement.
{"case": "B in place of Si at the interface of TiN(111) on Si(111)", "method": "The results below are calculated by density functional theory, and not measured. Each follows the name of its functional. The learned potential PET-MAD relaxed 178 starting structures. From its lowest and displacements of the best, r²SCAN in our DFT code (PAW, 500 eV, Gaussian smearing of 0.1 eV) relaxed 14 to 0.02 eV/Å on a shifted 3×3 k-mesh, and gave the listed sites' values on 6×6. The slab has a dipole correction. Its two ends are held, at the distance that PET-MAD's relaxation or else the clean cell gave, unless r²SCAN's stress across it was over 0.3 GPa and so reset that. HSE06, also in our DFT code, ran on the whole cell at r²SCAN's structures. Its value is its difference from r²SCAN on 4×4, added to r²SCAN's. Taking that on 3×3 instead moves the energies and shifts that are given by up to 0.01 eV. For 3 of HSE06's sites our DFT code warned that a state with a gap or unpaired electrons might lie lower, which wasn't pursued. Band edges are the bulk crystal's in the same functional, placed in the cell by the potential at its atoms. For the lower density, only each region's lowest site, and any undistorted rival of a distorted one, were relaxed again by r²SCAN in a wider cell, with spin where they had it and values on 3×3. The meshes leave a change of under about 0.03 eV between the densities unresolved. A site has spin only where a moment is given. Nothing has spin–orbit coupling.", "check_against_measurements": "This method failed its check against measurements: r²SCAN missed 14 segregation and partition energies at silicides and germanides by 0.46 eV (root mean square), against 0.28 eV for guessing zero, though nearly all of those rest on one study each and about half weren't at equilibrium. Its shifts at the lowest site missed 22 measured changes in the effective barrier, mostly at unknown densities of dopant, by 0.26 eV, against 0.29 eV for guessing no change, and had the right sign for only 11 of the 15 that were 0.1 eV or more. No measurement tested the segregation energy from the semiconductor's interior, which site is lowest, the barriers themselves, or any value in HSE06 or at the lower density.", "numerical_checks": "In 24 cases at contacts, r²SCAN single points in VASP came within 0.08 eV of our DFT code's for one segregation energy each and any shift, and a finer k-mesh moved those by up to 0.04 eV. A longer search found no lower site for that energy but for a form of Se in Si that only a dense sheet can take. A slab thinner by a fifth moved four dopants' energies at one contact by up to 0.07 eV from the semiconductor's interior and 0.13 eV from the metal's.", "limits": "This is one ordered interface at 0 K, with one dopant atom in each cell. It has no steps, dislocations, vacancies, clusters or second phases, which can dominate a real sample, and nothing tests whether so much of the dopant would dissolve.", "interface": "Calculated figures here are r²SCAN's, unless another method is named. TiN (rock salt, space group Fm-3m, with a = 4.23 Å before straining) is laid with its (111) face on Si(111), and its [−1 1 0] direction along the semiconductor's [2 1 −3]. The semiconductor has r²SCAN's own lattice, and the contact is strained to fit it, by −2.8% both along that direction and across it. That leaves it under a mean compression of 12.0 GPa, which a relaxed film lacks. That stress raises a dopant's energy inside the contact by about 0.38 eV for each 5 Å³ that it adds, and does the opposite for one that shrinks the crystal. This orientation was picked because it fits a small cell, and needn't be the one in which a real film grows. The Si ends in a plane of 4 Si. The next plane has 7 Ti, and the one over it 7 N. The bonds from the semiconductor to the contact, up to 1.2 times the sum of the covalent radii, are 19 Si–Ti of 2.48 to 3.10 Å. The slab has 29 Å of the semiconductor under 16 Å of the contact. The contact's far face is held on the strained crystal's sites, and is bare. Hydrogen closes every bond of the semiconductor's far face. The learned potential PET-MAD searched over where the contact begins and how the two lie, and r²SCAN relaxed 2 of its lowest structures. The lowest of those was taken, with chemical potentials in the middle of their range. Short anneals with that potential then found no lower arrangement of the same atoms, and in r²SCAN another is only 0.12 eV higher. The search may have missed a lower structure, and kept only abrupt ones, so any mixing or further reaction of the two crystals is left out. The structure wasn't compared with a measured one.", "definitions": "The segregation energy is that of the cell with B on the lowest site found at the interface, less that with it on the lowest found in one side's interior, both in place of Si. It is negative where the dopant prefers the interface, which reaches from about 4.6 Å under the boundary to 4.1 Å over it. The boundary is the height at which Si, below, meets TiN. The energies in sites count from that lowest site at the interface. Every cell is neutral and has one dopant, so in an interior too the dopants form a sheet. Its carriers can pass to the other side, 1 to 2 nm away, so that reference isn't a bulk crystal's at a set Fermi level. The shift is the doped cell's barrier for electrons less the clean cell's, from the electrostatic potential at the deep atoms of each side, so that it includes any band bending in the first 1 to 2 nm. The barrier for holes changes by as much the other way. A barrier lies between the Fermi level and a band edge of bulk Si, and is negative where the Fermi level is in that band. B was also tried as an interstitial, with DFT only where the potential put that near the lowest. Sites that replace different atoms are compared at the chemical potentials that the crystals Si and TiN set. It wasn't tried in place of Ti or N, where it may lie lower.", "warnings": ["Some of these results are doubtful; see the notes after them."], "dopant_density_in_1e14_per_cm2": 1.95, "segregation_energy_eV": {"from the interior of Si": {"r2SCAN": -1.97, "HSE06": -2.18}}, "electron_barrier_shift_eV": {"r2SCAN": 0.21, "HSE06": 0.26}, "lowest_site_at_the_interface": {"relaxed_in": "r2SCAN", "place": "the second atomic layer of Si", "sort": "in place of Si", "height_over_the_boundary_A": -1.8, "neighbours": "4 Si at 1.98 to 1.99 Å and 1 Ti at 2.72 Å", "replaces_atom": 75}, "barriers_eV": {"r2SCAN": {"clean": {"for electrons": 0.13, "for holes": 0.65}, "doped": {"for electrons": 0.34, "for holes": 0.44}}, "HSE06": {"clean": {"for electrons": 0.26, "for holes": 0.89}, "doped": {"for electrons": 0.52, "for holes": 0.63}}}, "at_a_lower_density_in_r2SCAN": {"dopant_density_in_1e14_per_cm2": 0.65, "segregation_energy_eV": {"from the interior of Si": -1.58}, "electron_barrier_shift_eV": 0.05, "neighbours_at_the_interface": "4 Si at 1.98 to 1.99 Å and 1 Ti at 2.86 Å"}, "sites": [{"relaxed_in": "r2SCAN", "place": "the interior of Si", "sort": "in place of Si", "height_over_the_boundary_A": -14.2, "neighbours": "4 Si at 2.06 to 2.12 Å", "replaces_atom": 45, "counts_as_the_interface": false, "energy_eV": {"r2SCAN": 1.97, "HSE06": 2.18}, "raises_the_upper_ends_levels_against_the_lowers_by_eV": {"r2SCAN": -0.73}}, {"relaxed_in": "r2SCAN", "place": "the sixth atomic layer of Si", "sort": "in place of Si", "height_over_the_boundary_A": -7.9, "neighbours": "4 Si at 2.05 to 2.09 Å", "replaces_atom": 49, "counts_as_the_interface": false, "energy_eV": {"r2SCAN": 1.52}, "raises_the_upper_ends_levels_against_the_lowers_by_eV": {"r2SCAN": -0.67}}, {"relaxed_in": "r2SCAN", "place": "the third atomic layer of Si", "sort": "in place of Si", "height_over_the_boundary_A": -4.3, "neighbours": "4 Si at 1.94 to 2.09 Å", "replaces_atom": 74, "counts_as_the_interface": true, "energy_eV": {"r2SCAN": 0.79, "HSE06": 0.85}, "electron_barrier_shift_eV": {"r2SCAN": 0.47, "HSE06": 0.58}}, {"relaxed_in": "r2SCAN", "place": "the second atomic layer of Si", "sort": "in place of Si", "height_over_the_boundary_A": -1.8, "neighbours": "4 Si at 1.98 to 1.99 Å and 1 Ti at 2.72 Å", "replaces_atom": 75, "counts_as_the_interface": true, "energy_eV": {"r2SCAN": 0.0, "HSE06": 0.0}, "electron_barrier_shift_eV": {"r2SCAN": 0.21, "HSE06": 0.26}}, {"relaxed_in": "r2SCAN", "place": "the first atomic layer of Si", "sort": "in place of Si", "height_over_the_boundary_A": -0.8, "neighbours": "3 Si at 2.03 to 2.04 Å and 3 Ti at 2.39 to 2.40 Å", "replaces_atom": 72, "counts_as_the_interface": true, "energy_eV": {"r2SCAN": 0.31}, "electron_barrier_shift_eV": {"r2SCAN": 0.04}}, {"relaxed_in": "r2SCAN", "place": "the first atomic layer of Si", "sort": "in place of Si", "height_over_the_boundary_A": -0.8, "neighbours": "3 Si at 1.97 to 2.25 Å and 3 Ti at 2.18 to 2.67 Å", "replaces_atom": 84, "counts_as_the_interface": true, "energy_eV": {"r2SCAN": 0.68}, "electron_barrier_shift_eV": {"r2SCAN": 0.11}}], "change_in_an_electrons_potential_energy": {"about": "In r²SCAN, with the dopant on that lowest site: the median over the other atoms in slices of 4 Å, against the deep atoms of Si.", "height_over_the_boundary_A": [-29, -26, -22, -18, -14, -11, -6, -2, 2, 6, 10, 13, 17], "eV": [0.0, 0.0, 0.0, 0.0, 0.0, 0.01, 0.03, -0.05, -0.2, -0.21, -0.22, -0.21, -0.21]}, "structures": {"about": "Cartesian positions in Å, both relaxed in r²SCAN. The doped one has the lowest site at the interface, and began from PET-MAD's relaxed structure. Atoms count from 1.", "cell": [[7.6993, 0.0, 0.0], [-3.8496, 6.6678, 0.0], [0.0, 0.0, 61.5671]], "boundary_z": 37.8, "held_atoms": [1, 2, 8, 9, 15, 16, 22, 23, 29, 30, 31, 32, 139, 140, 146, 147, 153, 154, 160, 161, 167, 168, 174, 175, 181, 182], "clean": ["Si -1.911 3.330 7.996", "Si 0.014 4.441 8.755", "Si 0.014 4.441 11.110", "Si 1.939 5.553 11.898", "Si 1.939 5.553 14.255", "Si -3.836 6.665 15.040", "Si -3.835 6.665 17.398", "Si -3.836 6.663 7.995", "Si 1.939 1.107 8.754", "Si 1.939 1.107 11.108", "Si 3.863 2.219 11.896", "Si 3.863 2.219 14.253", "Si -1.911 3.331 15.036", "Si -1.911 3.331 17.392", "Si 1.939 3.330 7.995", "Si 3.864 4.441 8.755", "Si 3.864 4.441 11.110", "Si -1.911 5.553 11.896", "Si -1.911 5.554 14.253", "Si 0.013 6.665 15.040", "Si 0.014 6.666 17.398", "Si 0.014 6.663 7.995", "Si 5.788 1.107 8.755", "Si 5.789 1.107 11.110", "Si 0.014 2.219 11.896", "Si 0.015 2.219 14.253", "Si 1.938 3.331 15.040", "Si 1.939 3.331 17.398", "H -1.911 3.330 6.501", "H -3.837 6.663 6.500", "H 1.939 3.331 6.500", "H 0.015 6.663 6.500", "Si 1.938 1.109 18.187", "Si 1.938 1.109 20.546", "Si 3.864 2.221 21.331", "Si 3.865 2.220 23.691", "Si -1.912 3.333 24.484", "Si -1.912 3.333 26.846", "Si 0.015 4.439 27.637", "Si 0.018 4.433 30.005", "Si 1.936 5.556 30.793", "Si 0.012 4.442 18.182", "Si 0.011 4.442 20.539", "Si 1.938 5.555 21.312", "Si 1.939 5.555 23.663", "Si -3.846 6.663 24.465", "Si 3.848 6.663 26.821", "Si 1.938 1.111 27.540", "Si 1.938 1.110 29.868", "Si 3.809 2.211 30.743", "Si 5.788 1.111 18.182", "Si 5.789 1.112 20.539", "Si 0.013 2.222 21.331", "Si 0.013 2.223 23.691", "Si 1.939 3.342 24.465", "Si 1.942 3.348 26.821", "Si 3.865 4.449 27.636", "Si 3.868 4.456 30.005", "Si -1.897 5.608 30.743", "Si 3.865 4.442 18.182", "Si 3.866 4.441 20.538", "Si -1.912 5.554 21.331", "Si -1.913 5.553 23.691", "Si 0.021 6.660 24.465", "Si 0.024 6.655 26.821", "Si 5.781 1.110 27.636", "Si 5.774 1.110 30.004", "Si 0.049 2.180 30.742", "Si 1.937 5.555 33.165", "Si 3.858 6.610 34.021", "Si 3.922 6.461 36.449", "Si 1.936 1.115 36.683", "Si 3.773 2.203 33.105", "Si -1.910 3.332 33.421", "Si -1.905 3.336 35.663", "Si -0.394 4.580 36.804", "Si -1.881 5.643 33.105", "Si 3.912 0.023 34.022", "Si 4.013 0.159 36.452", "Si 6.113 1.404 36.805", "Si 0.076 2.149 33.105", "Si 1.893 3.363 34.018", "Si 1.743 3.393 36.445", "Si 3.962 4.020 36.806", "Ti 3.605 5.262 38.921", "N 2.519 3.963 40.047", "Ti -3.011 6.507 41.249", "N 3.597 5.233 42.515", "Ti 1.944 1.108 43.772", "Ti -1.311 6.214 38.778", "N -2.448 4.926 40.009", "Ti 3.592 0.783 41.248", "N -1.355 6.189 42.514", "Ti 4.693 2.064 43.785", "Ti 0.290 1.373 38.782", "N 6.882 0.182 40.045", "Ti 1.399 2.698 41.246", "N 0.291 1.425 42.514", "Ti 2.498 3.967 43.786", "Ti -1.909 3.331 38.760", "N 4.681 2.066 40.009", "Ti -0.823 4.609 41.248", "N -1.908 3.332 42.514", "Ti 0.297 5.865 43.787", "Ti 5.212 0.473 38.919", "N 0.276 5.850 40.044", "Ti 6.361 1.752 41.253", "N 5.241 0.480 42.514", "Ti -0.258 3.012 43.783", "Ti 2.996 2.408 38.779", "N 1.943 1.107 40.035", "Ti 4.143 3.628 41.252", "N 3.041 2.379 42.513", "Ti -2.451 4.917 43.781", "Ti 0.857 4.257 38.918", "N -0.256 3.001 40.008", "Ti 1.945 5.551 41.268", "N 0.836 4.280 42.513", "Ti 6.890 0.153 43.786", "N -3.008 6.507 45.005", "Ti 3.041 2.379 46.240", "N 3.590 0.790 45.004", "Ti -1.909 3.332 46.237", "N 1.393 2.694 45.005", "Ti 3.591 5.236 46.234", "N -0.808 4.598 45.009", "Ti 5.241 0.476 46.236", "N 6.342 1.742 45.008", "Ti 0.841 4.287 46.236", "N 4.143 3.649 45.008", "Ti -1.358 6.190 46.237", "N 1.942 5.553 45.011", "Ti 0.294 1.428 46.236", "N 1.941 1.106 47.491", "Ti 4.136 3.645 48.747", "N 3.040 2.377 49.983", "Ti -2.461 4.918 51.227", "N 4.139 3.647 52.426", "Ti -1.360 6.188 53.822", "N -2.460 4.918 55.067", "N 4.692 2.060 47.491", "Ti -0.814 4.600 48.747", "N -1.909 3.329 49.983", "Ti 0.290 5.870 51.227", "N -0.810 4.600 52.426", "Ti 5.239 0.473 53.822", "N 0.289 5.871 55.067", "N 2.490 3.965 47.490", "Ti -3.014 6.505 48.748", "N 3.591 5.235 49.983", "Ti 1.939 1.107 51.224", "N -3.009 6.504 52.427", "Ti 3.039 2.378 53.822", "N 1.939 1.108 55.067", "N 0.291 5.869 47.490", "Ti 6.335 1.739 48.748", "N 5.238 0.473 49.984", "Ti -0.258 3.011 51.227", "N 6.339 1.743 52.427", "Ti 0.839 4.283 53.822", "N -0.261 3.013 55.067", "N -0.259 3.012 47.489", "Ti 1.936 5.551 48.750", "N 0.839 4.281 49.984", "Ti 6.890 0.154 51.225", "N 1.940 5.552 52.426", "Ti 0.289 1.425 53.822", "N 6.889 0.155 55.067", "N -2.460 4.917 47.491", "Ti 3.586 0.788 48.744", "N -1.360 6.186 49.983", "Ti 4.690 2.057 51.226", "N 3.590 0.790 52.428", "Ti -1.910 3.331 53.822", "N 4.689 2.060 55.067", "N 6.892 0.153 47.489", "Ti 1.386 2.692 48.747", "N 0.289 1.426 49.983", "Ti 2.491 3.966 51.227", "N 1.390 2.695 52.426", "Ti 3.589 5.236 53.822", "N 2.489 3.965 55.067"], "doped": ["Si -1.911 3.330 8.223", "Si 0.014 4.441 8.982", "Si 0.016 4.441 11.337", "Si 1.940 5.552 12.125", "Si 1.941 5.552 14.482", "Si -3.834 6.663 15.268", "Si -3.833 6.663 17.626", "Si -3.836 6.663 8.222", "Si 1.939 1.107 8.981", "Si 1.940 1.107 11.336", "Si 3.865 2.218 12.124", "Si 3.866 2.218 14.481", "Si -1.909 3.329 15.267", "Si -1.908 3.329 17.624", "Si 1.939 3.330 8.222", "Si 3.864 4.441 8.982", "Si 3.865 4.441 11.337", "Si -1.910 5.552 12.124", "Si -1.909 5.552 14.481", "Si 0.016 6.663 15.268", "Si 0.017 6.663 17.626", "Si 0.014 6.663 8.222", "Si 5.788 1.107 8.982", "Si 5.790 1.107 11.337", "Si 0.015 2.218 12.124", "Si 0.016 2.218 14.481", "Si 1.941 3.329 15.268", "Si 1.942 3.329 17.626", "H -1.911 3.330 6.728", "H -3.837 6.663 6.727", "H 1.939 3.331 6.727", "H 0.015 6.663 6.727", "Si 1.941 1.107 18.414", "Si 1.942 1.107 20.772", "Si 3.867 2.218 21.559", "Si 3.869 2.218 23.917", "Si -1.907 3.330 24.704", "Si -1.905 3.331 27.063", "Si 0.020 4.438 27.854", "Si 0.023 4.433 30.216", "Si 1.945 5.555 30.989", "Si 0.016 4.441 18.412", "Si 0.017 4.441 20.770", "Si 1.942 5.552 21.552", "Si 1.943 5.553 23.908", "Si -3.835 6.664 24.700", "Si 3.863 6.666 27.058", "Si 1.944 1.109 27.822", "Si 1.945 1.109 30.169", "Si 3.845 2.223 30.989", "Si 5.791 1.107 18.412", "Si 5.792 1.108 20.770", "Si 0.017 2.219 21.558", "Si 0.019 2.220 23.917", "Si 1.944 3.334 24.700", "Si 1.947 3.336 27.058", "Si 3.872 4.446 27.853", "Si 3.877 4.450 30.214", "Si -1.892 5.574 30.988", "Si 3.867 4.440 18.412", "Si 3.868 4.440 20.770", "Si -1.908 5.552 21.559", "Si -1.908 5.553 23.917", "Si 0.020 6.661 24.700", "Si 0.022 6.659 27.058", "Si 5.789 1.110 27.853", "Si 5.785 1.113 30.216", "Si 0.031 2.199 30.989", "Si 1.948 5.555 33.350", "Si 3.877 6.632 34.163", "Si 3.863 6.518 36.565", "Si 1.947 1.123 36.698", "Si 3.848 2.234 33.349", "Si -1.904 3.332 34.039", "B -1.904 3.331 36.016", "Si -0.476 4.467 36.799", "Si -1.881 5.567 33.348", "Si 3.899 0.019 34.158", "Si 4.004 0.066 36.557", "Si 6.057 1.523 36.798", "Si 0.023 2.196 33.350", "Si 1.914 3.348 34.164", "Si 1.821 3.434 36.567", "Si 4.100 4.009 36.797", "Ti 3.596 5.243 38.906", "N 2.508 3.958 40.048", "Ti -3.015 6.508 41.251", "N 3.594 5.234 42.514", "Ti 1.941 1.109 43.770", "Ti -1.324 6.214 38.782", "N -2.453 4.922 40.009", "Ti 3.589 0.785 41.249", "N -1.360 6.189 42.516", "Ti 4.690 2.065 43.783", "Ti 0.291 1.382 38.789", "N 6.884 0.180 40.043", "Ti 1.393 2.696 41.251", "N 0.287 1.425 42.515", "Ti 2.492 3.969 43.786", "Ti -1.912 3.331 38.732", "N 4.683 2.068 40.009", "Ti -0.830 4.611 41.250", "N -1.912 3.332 42.516", "Ti 0.293 5.865 43.786", "Ti 5.226 0.479 38.910", "N 0.270 5.857 40.043", "Ti 6.357 1.755 41.251", "N 5.236 0.479 42.515", "Ti -0.262 3.012 43.780", "Ti 3.000 2.406 38.790", "N 1.938 1.109 40.041", "Ti 4.139 3.626 41.252", "N 3.037 2.379 42.515", "Ti -2.457 4.917 43.780", "Ti 0.839 4.271 38.911", "N -0.264 3.006 40.009", "Ti 1.941 5.552 41.266", "N 0.833 4.282 42.513", "Ti 6.887 0.155 43.785", "N -3.011 6.507 45.005", "Ti 3.039 2.380 46.241", "N 3.588 0.790 45.005", "Ti -1.911 3.334 46.237", "N 1.390 2.694 45.007", "Ti 3.589 5.235 46.235", "N -0.812 4.599 45.009", "Ti 5.238 0.475 46.237", "N 6.338 1.744 45.009", "Ti 0.838 4.286 46.236", "N 4.140 3.649 45.008", "Ti -1.362 6.191 46.238", "N 1.939 5.555 45.011", "Ti 0.290 1.428 46.236", "N 1.939 1.107 47.491", "Ti 4.135 3.645 48.747", "N 3.038 2.378 49.983", "Ti -2.463 4.917 51.227", "N 4.138 3.647 52.427", "Ti -1.360 6.188 53.823", "N -2.460 4.918 55.067", "N 4.690 2.060 47.490", "Ti -0.815 4.601 48.746", "N -1.911 3.330 49.984", "Ti 0.288 5.870 51.228", "N -0.811 4.601 52.427", "Ti 5.239 0.473 53.823", "N 0.289 5.871 55.067", "N 2.487 3.966 47.491", "Ti -3.018 6.506 48.749", "N 3.589 5.235 49.983", "Ti 1.938 1.107 51.224", "N -3.010 6.504 52.427", "Ti 3.039 2.378 53.823", "N 1.939 1.108 55.067", "N 0.288 5.869 47.490", "Ti 6.333 1.742 48.748", "N 5.236 0.472 49.983", "Ti -0.260 3.010 51.226", "N 6.338 1.743 52.428", "Ti 0.839 4.283 53.823", "N -0.261 3.013 55.067", "N -0.260 3.013 47.490", "Ti 1.935 5.551 48.750", "N 0.838 4.281 49.984", "Ti 6.889 0.156 51.227", "N 1.938 5.552 52.426", "Ti 0.289 1.425 53.823", "N 6.889 0.155 55.067", "N -2.462 4.918 47.491", "Ti 3.584 0.789 48.747", "N -1.362 6.186 49.983", "Ti 4.687 2.058 51.227", "N 3.589 0.790 52.429", "Ti -1.910 3.331 53.823", "N 4.689 2.060 55.067", "N 6.889 0.154 47.490", "Ti 1.385 2.692 48.748", "N 0.287 1.425 49.983", "Ti 2.490 3.965 51.227", "N 1.389 2.695 52.427", "Ti 3.589 5.236 53.823", "N 2.489 3.965 55.067"]}, "notes_on_the_results": {"warnings": ["In r²SCAN a site about halfway to the interior of Si differs from the like site there by −0.45 eV, so that reference depends on its depth or its neighbours.", "In r²SCAN the segregation energy from Si changes by +0.39 eV at the lower density, so the main value isn't a lone dopant's."]}, "run_times": ["r²SCAN relaxation in our DFT code, 15 runs (182 atoms): 225 to 664 s each on 16 vCPUs (AMD EPYC).", "search of the dopant's sites with the learned potential PET-MAD (182 atoms): 419 s on 16 vCPUs (Intel Xeon).", "r²SCAN single point in our DFT code, 18 runs (182 atoms): 175 to 949 s each on 16 vCPUs (AMD EPYC).", "HSE06 single point in our DFT code, 4 runs (182 atoms): 499 to 1,414 s each on 60 vCPUs (AMD EPYC, Intel Xeon).", "HSE06 single point in our DFT code, 4 runs (182 atoms): 434 to 509 s each on 32 vCPUs (AMD EPYC).", "r²SCAN relaxation in our DFT code, 3 runs (546 atoms): 868 to 1,582 s each on 32 vCPUs (AMD EPYC).", "r²SCAN single point in our DFT code, 3 runs (546 atoms): 407 to 1,830 s each on 60 vCPUs (Intel Xeon).", "run in our DFT code that needed a larger machine (546 atoms): 932 s on 60 vCPUs (AMD EPYC).", "r²SCAN band edges of a bulk crystal in our DFT code, 2 runs (2 atoms): 5 s each on 16 vCPUs (AMD EPYC).", "HSE06 band edges of a bulk crystal in our DFT code (2 atoms): 7 s on 16 vCPUs (AMD EPYC)."]}